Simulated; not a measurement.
{"formula": "GaAs", "space_group": "F-43m", "property": "point defect", "of": {"defect": "Bi on Ga's site"}, "method": {"name": "DD-RSH-CAM supercell at one k-point, with the atoms relaxed from where r²SCAN left them after a search in PBEsol, and corrected for its size, with r²SCAN's changes of energy in a larger supercell of 128 atoms", "program": "VASP 6.6.1, with our DFT code for the band gap and the permittivities, and pydefect 0.10.1 for the correction", "known_error": "This sort of defect wasn't checked systematically, but donors' levels deeper than 0.1 eV were 0.4 eV from measured ones on average, and anion vacancies' 0.2 eV; those tests had no larger supercell and no relaxation in the hybrid. This method failed a later check on impurities of many sorts, though it would have passed without the cases in Ge. It missed 6 of 24 measured levels, and we allowed at most a fifth. With each missed one put at a band edge, it was off by 19% of the gap on average, and a guess of mid-gap by 28%. That leaves out 82 more, which it hadn't settled or hadn't been run for. Of the 17 in hosts other than Ge it missed 3, and was off by 14%, against that guess's 25%."}, "notes": ["Charges from +2 to 0 were calculated, in a supercell of 54 atoms whose images lie 12.0 Å apart. There, at one mean-value k-point, away from Γ, VASP relaxed ten defect structures with PBEsol, and then, with r²SCAN, the best at each charge that the defect held. A relaxation stops, often at its first step in the second functional, once it is predicted to gain under 4 meV more in the first or 8 meV in the second, and that gain is counted. One that runs out of steps may have up to 50 meV left. The size correction (after Kumagai and Oba) uses a static permittivity of 13.6.", "Only the nearest neighbours are listed, so longer bonds may be left out."], "structure": {"cell": {"a": 5.666}, "sites": [["Ga", "4a", 0, 0, 0], ["As", "4c", 0.25, 0.25, 0.25]], "relaxed_in": "r²SCAN", "starting_structure": "a measured one from the Crystallography Open Database"}, "values": {"host_band_gap_eV": 1.53, "stable_charges": [2, 1, 0], "further_charges_may_be_stable": true, "transition_levels": [{"charges": "+2/+1", "above_valence_band_eV": 0.45, "below_conduction_band_eV": 1.07}, {"charges": "+1/0", "above_valence_band_eV": 0.91, "below_conduction_band_eV": 0.61}], "capture_of_a_carrier": {"charge_before": 0, "captures": "hole", "zero_phonon_line_eV": 0.91, "relaxation_energy_eV": 0.18, "mean_phonon_energy_meV": 24, "huang_rhys_factor": 7.3, "classical_barrier_to_nonradiative_capture_eV": 0.76, "emission_peak_if_radiative_eV": 0.74, "emission_width_at_300_K_eV": 0.23}}, "ground_state": {"method": "r²SCAN", "program": "our DFT code", "energy_above_hull_meV_per_atom": 0, "magnetic_order": "none"}, "notes_on_the_results": {"notes": ["VASP then relaxed the perfect cell and three of the defect's structures in DD-RSH-CAM, on the same lattice. The perfect cell's atoms hardly moved. The valence-band top is the perfect cell's highest level, moved by r²SCAN's step from its k-point to the true top, and the gap of 1.5 eV is DD-RSH-CAM's by our DFT code. DD-RSH-CAM's share of exact exchange falls from 100% at short range to 9% at long range, which is the inverse of the crystal's electronic permittivity, and is half way between at 0.4 Å.", "With r²SCAN, VASP also relaxed the states that are stable or nearly so in a larger supercell, of 128 atoms whose images lie 16.0 Å apart, and corrected them likewise. That changed their energies by 0.00 eV at +2, −0.08 eV at +1 and −0.16 eV at 0. DD-RSH-CAM wasn't run in that cell, and its energies at those charges are given the same changes.", "As the Fermi level rises through the gap, the defect's charge goes from +2 to +1, then 0. (+2/+1) lies 0.45 eV above the valence-band top and 1.07 eV below the conduction-band bottom. (+1/0) lies 0.91 eV above the valence-band top and 0.61 eV below the conduction-band bottom. No negative state was found to be stable in the gap.", "Counting from the valence-band top, the study from r²SCAN's energies, in HSE06's gap of 1.4 eV, has (+2/+1) at 0.22 eV; (+1/0) at 0.74 eV. That puts (+2/+1) 1.13 eV and (+1/0) 0.61 eV below HSE06's conduction-band bottom.", "At a charge of +2, it has 4 As at 2.67 Å, where Ga had 4 As at 2.45 Å. At a charge of +1, with one unpaired electron and 78% of the atoms' spin on four As, it has 4 As at 2.71 Å, where Ga had 4 As at 2.45 Å. At a charge of 0, it has 4 As at 2.73 to 2.75 Å, where Ga had 4 As at 2.45 Å.", "The defect's own relaxation in DD-RSH-CAM gained 0.02 eV at +2, 0.01 eV at +1 and 0.01 eV at 0.", "At a charge of 0 the defect can capture a hole from the valence-band top, which frees 0.91 eV. The atoms then move, by 4.2 amu^½ Å in mass-weighted distance, and give 0.18 eV to phonons, so the emission peaks at 0.74 eV. Of that relaxation, 0.03 eV is the correction for the cell's size, mostly for the ions' polarisation beyond it. The motion and its forces are only those within the cell. By the forces that set off that motion, the phonons' mean energy is 24 meV, and so the Huang–Rhys factor is 7.3. That makes the band 0.16 eV wide at half its height in the cold, and 0.23 eV at 300 K. The two states' parabolas cross 0.76 eV up, which is the classical barrier to capture without light. Any error in DD-RSH-CAM's gap passes into these energies. Stiff modes rule the phonons' mean energy, so the Huang–Rhys factor is a lower bound. This hybrid's light wasn't checked against measurement.", "Spin–orbit coupling is left out, and could move a level in the 6p shell of Bi by half an eV or more, though hardly one in its 6s shell. No run was made at a negative charge, since the search stops where PBEsol shows no level of the defect's own for more electrons, so such a state isn't ruled out.", "The functionals r²SCAN, HSE06 and DD-RSH-CAM agree that this defect can turn positive (a donor level), and that it is stable at a charge of +2, +1 and 0. A level counts here however deep it is, and needn't dope the crystal. Further charges may be stable in each. Of the levels that can be compared, (+2/+1) differs most: r²SCAN, HSE06 and DD-RSH-CAM put it 16%, 32% and 29% of the way up their gaps, and differ by 16% of the gap. These results aren't independent: each hybrid starts from r²SCAN's structures and spins and tries no other charge, and r²SCAN takes HSE06's band edges.", "Across a series of dopants on Ga's site in this crystal, r²SCAN, HSE06 and DD-RSH-CAM mostly agree on the trend of the levels that all three give as values. Among 19 dopants, 142 pairs of those levels have the same charges and lie at least 5% of the gap apart in some functional, and all three put 128 of these pairs in the same order. That leaves out any level that one of them doesn't settle, on which they may agree less. On whether a dopant can turn positive, negative, both or neither anywhere in the gap, they agree for 26 of the 29 whose stable charges all three give.", "The remaining notes are on the crystal's structure and ground state.", "At its size, the gap in r²SCAN is typically 20 to 40% too narrow, by our tests, and can be under half the real one."]}, "run_times": {"this_property": ["Our DFT code, r²SCAN DFPT permittivity and Born charges with their ground state (2 atoms, 8×8×8 k-mesh, further k-points of its own for the field's response): 8 s on 4 vCPUs (Intel Xeon).", "Our DFT code, RPA@r²SCAN dielectric matrix at one q-point with its ground state (2 atoms, 2×2×2 k-mesh, 408 empty bands, 150 eV screening cutoff): 3 s on 4 vCPUs (Intel Xeon).", "Our DFT code, DD-RSH-CAM single point (2 atoms, 7×7×7 k-mesh): 7 s on 16 vCPUs (Intel Xeon).", "Our DFT code, DD-RSH-CAM's screened stand-in single point with band energies (2 atoms, 7×7×7 k-mesh, bands at 1 k-point): 9 s on 16 vCPUs (Intel Xeon).", "Our DFT code, r²SCAN single point (2 atoms, 6×6×6 k-mesh): 3 s on 4 vCPUs (AMD EPYC).", "Our DFT code, HSE06 single point with band energies (2 atoms, 7×7×7 k-mesh, bands at 1 k-point): 8 s on 16 vCPUs (AMD EPYC).", "Our DFT code, r²SCAN single point with band energies (2 atoms, 7×7×7 k-mesh, bands at 4 k-points): 4 s on 4 vCPUs (AMD EPYC).", "Our DFT code, r²SCAN DFPT Γ-point phonons, permittivity and Born charges with their ground state (2 atoms, 8×8×8 k-mesh, further k-points of its own for the field's response): 16 s on 4 vCPUs (Intel Xeon).", "pydefect, finite-size charge corrections, 14 runs: 2 to 3 s each on 4 vCPUs, summing to 34 s.", "Its runs, timed or not, include those on the perfect crystal, and the semilocal search for the defect's structures."]}}